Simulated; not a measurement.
{"formula": "Tl2HgNpI6", "space_group": "R3", "property": "relaxed structure and formation energy", "method": {"name": "r²SCAN+U (U = 1 eV on Np)", "program": "dft", "known_error": "On 18 oxides and halides of Np and Pu in our tests, each left out of the fit of its elements' energies, it missed measured formation enthalpies by 0.04 eV per atom on average, but, partly against estimated enthalpies, it put some halides 0.05 to 0.27 too low."}, "notes": ["A learned potential took the relaxation's first steps, and DFT finished it. No distortion of lower symmetry was looked for, except any that an order of spins or orbitals brings, so the crystal may be unstable against one.", "The values with spin–orbit coupling rest on a further run, with no atom moved and the spins started along c. All the others leave it out.", "The hull is built from a list of measured and predicted phases of these elements, in the same method. Most of those were relaxed by a learned potential and then loosely by DFT, which in a few left the potential's cell as it was.", "The energies of the metals with a U, and of O₂, F₂ and Cl₂, each have a shift that is fitted to measured formation enthalpies.", "In our tests on halides, partly against estimated enthalpies, the method favoured trivalent Np too much, by up to 0.25 eV per atom, which bears on the energy above the hull.", "A label such as Tl1 counts that element's sites, in the structure's order.", "Our list of phases has no other structure of this formula, so none was compared.", "The moments on neptunium are the spins alone, without the orbital moment, which opposes the spin and is usually as large or larger. The real moments on neptunium, and their order, may be quite different, or they may vanish.", "Neptunium has no stable isotope, so this crystal is radioactive.", "The formation energy isn't corrected for spin–orbit coupling.", "In our tests on NpO₂ and PuO₂, the gap in r²SCAN+U was 0.9 to 1.4 eV too narrow (against the measured gaps in McCleskey et al., J. Appl. Phys. 113, 013515, 2013).", "r²SCAN+U can choose the wrong magnetic order, or give one to a crystal that really has none."], "caution": "Some of these results are doubtful; see the notes after them.", "values": {"formation_energy_eV_per_atom": -0.834, "energy_above_hull_meV_per_atom": 115, "band_gap_eV": 1.06, "gap_is_direct": false, "least_direct_gap_eV": 1.13, "density_g_per_cm3": 5.33, "volume_Å3_per_atom": 50.08, "magnetic_order": "ferromagnetic", "kind_of_order_is_decided_in_this_method": false, "net_moment_μB_per_formula_unit": 3.0, "band_gap_with_spin_orbit_eV": 0.99, "dimensions_of_bonding": 3, "is_polar": true, "nearest_neighbours_Å": {"Np–I": 3.0, "Tl–I": 3.5, "Tl–Hg": 3.63}, "neighbours": {"Tl1": "6 I (3 at 3.50 and 3 at 3.54 Å) and 1 Hg at 3.63 Å [TlI₆ octahedron, angles 74 to 106°]", "Tl2": "6 I at 3.51 Å [TlI₆ octahedron, angles 74 to 106°]", "Hg": "1 Tl at 3.63 Å", "Np": "6 I (3 at 3.00 and 3 at 3.02 Å) [NpI₆ octahedron]", "I1": "1 Np at 3.02 Å and 2 Tl at 3.51 and 3.54 Å", "I2": "1 Np at 3.00 Å and 2 Tl at 3.50 and 3.51 Å"}, "lowest_mixture_of_other_formulas": [{"formula": "Tl3NpI6", "space_group": "P2_1/c", "share_of_atoms": 0.667, "formation_energy_eV_per_atom": -1.037, "structure_is_from": "Alexandria"}, {"formula": "HgI", "space_group": "I4/mmm", "share_of_atoms": 0.2, "formation_energy_eV_per_atom": -0.321, "structure_is_from": "the Materials Project"}, {"formula": "NpI3", "space_group": "Cmcm", "share_of_atoms": 0.133, "formation_energy_eV_per_atom": -1.453, "structure_is_from": "the Materials Project"}], "energy_above_that_mixture_meV_per_atom": 115}, "structure": {"cell": {"a": 8.464, "c": 24.217}, "sites": [["Tl", "3a", 0, 0, 0], ["Tl", "3a", 0, 0, 0.4749], ["Hg", "3a", 0, 0, 0.1499], ["Np", "3a", 0, 0, 0.6517], ["I", "9b", 0.0361, 0.7302, 0.5787], ["I", "9b", 0.0608, 0.3612, 0.3896]], "relaxed_in": "r²SCAN+U (U = 1 eV on Np)", "before_relaxation": {"source": "a calculated one from the Alexandria database", "space_group": "R3", "cell": {"a": 8.626, "c": 23.724}, "sites": [["Tl", "3a", 0, 0, 0], ["Tl", "3a", 0, 0, 0.4798], ["Hg", "3a", 0, 0, 0.1688], ["Np", "3a", 0, 0, 0.6639], ["I", "9b", 0.021, 0.7294, 0.5883], ["I", "9b", 0.0491, 0.3772, 0.4027]]}}, "notes_on_the_results": {"notes": ["Another state ties with parallel spins, which are shown by convention.", "The crystal's relaxation moved far from the starting structure.", "Through its 6 I, Tl1 shares edges with 3 Np, and corners with 6 Tl (Tl–I–Tl 117 to 146°). Through its 6 I, Tl2 shares a face with 1 Np, and corners with 6 Tl (Tl–I–Tl 117 to 146°) and 3 Np. Through its 6 I, Np shares a face with 1 Tl, edges with 3 Tl, and corners with 3 Tl. That count leaves out Hg.", "The formation energy is relative to hcp Tl, solid Hg, Np's fitted energy and solid I₂.", "The magnetic order is undecided, since the lowest states are too close to rank with confidence. The spins lie 8.5 Å or more apart and hardly couple, so they would be paramagnetic at all but the lowest temperatures.", "Occupations of the f shells' natural orbitals, out of 1 for each spin, with U = 1 eV on Np: Np, majority 1.00 × 3, 0.20 × 3, 0.00 and minority 0.09 × 2, 0.08, 0.02 × 3, 0.00. These 5f orbitals are found without spin–orbit coupling, which would mix them, so the real states are combinations of them.", "The electrons with a U may settle in several states, and this is the lowest that a search found in this cell.", "The band gap is indirect, from Γ to the zone-boundary point k = (0, 0.5, 1). Both edges of the gap belong to the majority spin. The least direct gap within one spin lies at Γ. Here k is in the reciprocal axes of the conventional cell."]}, "run_times": {"relaxation_and_ground_state": ["The learned potential PET-OMat, first guess at the structure, which DFT may not use (10 atoms): 15 s on 4 vCPUs (AMD EPYC).", "r²SCAN+U single point, 6 runs (10 atoms, spin-polarised): from 26 s (16 k-points, light settings) to 6.5 min (25 k-points) on 4 vCPUs (Intel Xeon), summing to 11 min.", "r²SCAN+U single point, 3 runs (20 atoms, spin-polarised, light settings): from 37 s to 73 s (both of those: 16 k-points) on 16 vCPUs (Intel Xeon), summing to 3.0 min.", "r²SCAN+U search for the lowest filling of the orbitals, 2 runs (10 atoms, 9 k-points, spin-polarised, light settings): 31 s to 6.6 min each on 4 vCPUs (Intel Xeon).", "r²SCAN+U relaxation, 4 runs (spin-polarised): from 2.4 min (10 atoms, 98 k-points, 2 steps) to 12 min (20 atoms, 64 k-points, 2 steps) on 16 vCPUs (Intel Xeon), summing to 24 min.", "r²SCAN+U single point with band energies, 3 runs (10 atoms, 128 k-points, spin-polarised): from 69 s (bands at 15 k-points) to 95 s (bands at 34 k-points) on 16 vCPUs (Intel Xeon), summing to 4.2 min.", "r²SCAN+U single point with band energies (10 atoms, 16 k-points, bands at 11 k-points, spin-polarised): 99 s on 4 vCPUs (Intel Xeon).", "r²SCAN+U+SOC single point with band energies (10 atoms, 16 k-points, bands at 11 k-points): 2.1 min on 16 vCPUs (Intel Xeon).", "Together these used 10 vCPU-hours."]}}